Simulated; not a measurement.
{"formula": "Sr2PbUS6", "space_group": "R3", "property": "Bader charges", "method": {"name": "r²SCAN+rVV10, with Bader's analysis of the density", "program": "our DFT code", "known_error": "In our tests on over 100 crystals, our DFT code's and VASP's mean charges of an element differed by 0.01 e in the median, and by about 0.3 e at most, in perchlorates, where our DFT code's match a calculation with all the electrons."}, "notes": ["A Bader charge is not an oxidation state: in a salt it's usually smaller, and in an alloy it also counts how the atoms share the space.", "Our own script averages the atoms' charges, and gives any maximum of the density on a bond between two like atoms of a non-metal or metalloid to those atoms.", "The values leave out spin–orbit coupling.", "The remaining notes are on the crystal's structure and ground state.", "Without spin–orbit coupling, the gap in r²SCAN+rVV10 of a compound of Pb, Bi or Po can be far wider than the real one, as it is in PbTe and Bi₂Te₃.", "With spin–orbit coupling a gap in r²SCAN+rVV10 is usually too narrow, so it needn't be nearer the real one than the gap without."], "structure": {"cell": {"a": 7.243, "c": 18.287}, "sites": [["Sr", "3a", 0, 0, 0], ["Sr", "3a", 0, 0, 0.4883], ["Pb", "3a", 0, 0, 0.2115], ["U", "3a", 0, 0, 0.702], ["S", "9b", 0.0128, 0.3998, 0.4435], ["S", "9b", 0.0694, 0.6946, 0.2826]], "relaxed_in": "r²SCAN+rVV10", "starting_structure": "a calculated one from the Alexandria database"}, "values": {"mean_charges_e": {"Sr": 1.57, "Pb": 1.12, "U": 2.19, "S": -1.08}, "mean_basin_volumes_Å3": {"Sr": 20.2, "Pb": 23.8, "U": 17.4, "S": 32.5}}, "ground_state": {"method": "r²SCAN+rVV10", "program": "our DFT code", "energy_above_hull_meV_per_atom": 85, "magnetic_order": "none"}, "run_times": {"this_property": ["Our DFT code, r²SCAN+rVV10 single point with Bader charges (10 atoms, 5×5×5 k-mesh): 1.9 min on 4 vCPUs (Intel Xeon)."]}}